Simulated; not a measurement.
{"formula": "Ca8PtIn2", "space_group": "C2/m", "property": "Bader charges", "method": {"name": "r²SCAN, with Bader's analysis of the density", "program": "our DFT code", "known_error": "In our tests on over 100 crystals, our DFT code's and VASP's mean charges of an element differed by 0.01 e in the median, and by about 0.3 e at most, in perchlorates, where our DFT code's match a calculation with all the electrons."}, "notes": ["Sites are numbered by element in the order of the structure's list, and are given only where an element's atoms differ by 0.05 e or more.", "A Bader charge is not an oxidation state: in a salt it's usually smaller, and in an alloy it also counts how the atoms share the space.", "Our own script averages the atoms' charges, and gives any maximum of the density on a bond between two like atoms of a non-metal or metalloid to those atoms.", "Electrons between the atoms, as in an electride, count as an atom's unless the density has a maximum there.", "The values leave out spin–orbit coupling."], "structure": {"cell": {"a": 18.707, "b": 5.42, "c": 7.22, "beta": 108.54}, "sites": [["Ca", "4i", 0.0948, 0, 0.4201], ["Ca", "4i", 0.1496, 0, 0.9506], ["Ca", "4i", 0.2915, 0, 0.7104], ["Ca", "4i", 0.4787, 0, 0.2076], ["Pt", "2a", 0, 0, 0], ["In", "4i", 0.3195, 0, 0.2927]], "relaxed_in": "r²SCAN", "starting_structure": "a calculated one from the Alexandria database"}, "values": {"mean_charges_e": {"Ca": 1.2, "Pt": -3.58, "In": -3.0}, "charges_of_unlike_sites_e": {"Ca1": 1.16, "Ca2": 1.23, "Ca3": 1.2, "Ca4": 1.2}, "mean_basin_volumes_Å3": {"Ca": 18.6, "Pt": 64.6, "In": 66.7}}, "ground_state": {"method": "r²SCAN", "program": "our DFT code", "energy_above_hull_meV_per_atom": 47, "magnetic_order": "none"}, "run_times": {"this_property": ["Our DFT code, r²SCAN single point with Bader charges (11 atoms, 240 k-points): 14 s on 16 vCPUs (AMD EPYC)."]}}